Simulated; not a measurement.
{"formula": "CoNi6Zn3", "space_group": "P2_1/m", "property": "Bader charges", "method": {"name": "r²SCAN, with Bader's analysis of the density", "program": "our DFT code", "known_error": "In our tests on over 100 crystals, our DFT code's and VASP's mean charges of an element differed by 0.01 e in the median, and by about 0.3 e at most, in perchlorates, where our DFT code's match a calculation with all the electrons."}, "notes": ["Sites are numbered by element in the order of the structure's list, and are given only where an element's atoms differ by 0.05 e or more.", "A Bader charge is not an oxidation state: in a salt it's usually smaller, and in an alloy it also counts how the atoms share the space.", "Our own script averages the atoms' charges, and gives any maximum of the density on a bond between two like atoms of a non-metal or metalloid to those atoms.", "Electrons between the atoms, as in an electride, count as an atom's unless the density has a maximum there.", "The remaining notes are on the crystal's structure and ground state.", "r²SCAN puts the magnetic metals Cr, Fe and Co too low in energy beside many of their compounds, so one that has been made can seem unstable, most of all where that element is among its competing phases.", "r²SCAN can give a metal moments that are too large, or that the real one lacks, and can choose the wrong order."], "structure": {"cell": {"a": 6.683, "b": 4.086, "c": 8.791, "beta": 111.2}, "sites": [["Co", "2e", 0.1019, 0.25, 0.0667], ["Ni", "2e", 0.1087, 0.25, 0.5716], ["Ni", "2e", 0.3068, 0.25, 0.3654], ["Ni", "2e", 0.502, 0.25, 0.1733], ["Ni", "2e", 0.5077, 0.25, 0.6712], ["Ni", "2e", 0.7089, 0.25, 0.9672], ["Ni", "2e", 0.9016, 0.25, 0.774], ["Zn", "2e", 0.3142, 0.25, 0.8742], ["Zn", "2e", 0.7041, 0.25, 0.4747], ["Zn", "2e", 0.9138, 0.25, 0.2727]], "relaxed_in": "r²SCAN", "starting_structure": "a calculated one from the Alexandria database"}, "values": {"mean_charges_e": {"Co": 0.14, "Ni": -0.15, "Zn": 0.25}, "charges_of_unlike_sites_e": {"Ni1": -0.2, "Ni2": -0.12, "Ni3": -0.15, "Ni4": -0.08, "Ni5": -0.17, "Ni6": -0.16}, "mean_basin_volumes_Å3": {"Co": 10.8, "Ni": 11.4, "Zn": 10.9}}, "ground_state": {"method": "r²SCAN", "program": "our DFT code", "energy_above_hull_meV_per_atom": 60, "magnetic_order": "ferromagnetic"}, "run_times": {"this_property": ["Our DFT code, r²SCAN single point with Bader charges (20 atoms, 384 k-points, spin-polarised): 3.8 min on 16 vCPUs (Intel Xeon)."]}}